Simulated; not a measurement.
{"formula": "EuF3", "space_group": "Pnma", "property": "relaxed structure and formation energy", "method": {"name": "r²SCAN", "program": "dft", "known_error": "On oxides and halides in our tests, it missed measured formation enthalpies by 0.07 eV per atom and volumes by 1% on average. Its competing phases and elements may have used any of our builds. Put on one zero, their energies agreed within 0.13 meV per atom in nine of ten, but about one magnetic run in fifty ended in another state."}, "notes": ["A learned potential took the relaxation's first steps, and DFT finished it. No distortion of lower symmetry was looked for, except any that an order of spins or orbitals brings, so the crystal may be unstable against one.", "The hull is built from a list of measured and predicted phases of these elements, in the same method. Most of those were relaxed by a learned potential and then loosely by DFT, which in a few left the potential's cell as it was.", "A label such as F1 counts that element's sites, in the structure's order.", "r²SCAN puts Eu's filled 4f levels too high, which narrows the gap of a compound of divalent Eu or closes it, and its volume can be 5% too small. It also binds trivalent Eu too weakly, by about 0.6 eV for each Eu atom beyond its usual error, in our test against measurement.", "Beside the open 4f shell of trivalent Ce, Eu or Yb, the gap in r²SCAN usually opens at the 4f levels, and was 4 to 8 times too narrow in our tests on five oxides.", "r²SCAN can choose the wrong magnetic order, or give one to a crystal that really has none."], "caution": "Some of these results are doubtful; see the notes after them.", "values": {"formation_energy_eV_per_atom": -3.992, "energy_above_hull_meV_per_atom": 0, "cohesive_energy_eV_per_atom": 5.2, "band_gap_eV": 0.76, "gap_is_direct": false, "least_direct_gap_eV": 0.8, "density_g_per_cm3": 6.82, "volume_Å3_per_atom": 12.72, "magnetic_order": "ferromagnetic", "kind_of_order_is_decided_in_this_method": false, "net_moment_μB_per_formula_unit": 6.0, "dimensions_of_bonding": 3, "is_polar": false, "nearest_neighbours_Å": {"Eu–F": 2.34}, "neighbours": {"Eu": "9 F at 2.34 to 2.44 Å", "F1": "3 Eu (1 at 2.37, 1 at 2.39 and 1 at 2.44 Å)", "F2": "3 Eu (1 at 2.34, 1 at 2.36 and 1 at 2.37 Å)"}, "shortest_distances_of_other_pairs_Å": {"Eu–Eu": 3.7}, "lowest_mixture_of_other_formulas": [{"formula": "Eu2F5", "space_group": "C2/c", "share_of_atoms": 0.525, "formation_energy_eV_per_atom": -4.216, "structure_is_from": "our own calculations"}, {"formula": "Eu4F15", "space_group": "R-3c", "share_of_atoms": 0.475, "formation_energy_eV_per_atom": -3.246, "structure_is_by_analogy": true}], "energy_above_that_mixture_meV_per_atom": -237}, "measured": ["Measured at an unlisted temperature: a = 6.616 Å, b = 7.013 Å and c = 4.392 Å (Journal of Alloys and Compounds 347, 1, 2002; COD 1532444). The relaxed volume is 0.1% smaller. In the measured cell, the relaxed fractional coordinates put every atom within 0.05 Å of its measured place.", "Measured: density 6.79 g/cm³.", "Measured: density 6.78 g/cm³ (293 K).", "Measured: formation enthalpy -1571 kJ/mol (298 K).", "Measured: formation enthalpy -1619 kJ/mol.", "Measured: volume 12.74 Å³/atom (diffraction)."], "structure": {"cell": {"a": 6.64, "b": 7.017, "c": 4.368}, "sites": [["Eu", "4c", 0.133, 0.25, 0.0642], ["F", "4c", 0.4817, 0.25, 0.9267], ["F", "8d", 0.1652, 0.5657, 0.8961]], "relaxed_in": "r²SCAN", "before_relaxation": {"source": "a measured one from the Crystallography Open Database", "space_group": "Pnma", "cell": {"a": 6.616, "b": 7.013, "c": 4.392}, "sites": [["Eu", "4c", 0.135, 0.25, 0.063], ["F", "4c", 0.478, 0.25, 0.924], ["F", "8d", 0.171, 0.565, 0.893]]}}, "notes_on_the_results": {"notes": ["Through its 9 F, Eu shares faces with 2 Eu, edges with 2 Eu, and corners with 8 Eu.", "The formation energy is relative to distorted bcc Eu (antiferromagnetic in r²SCAN) and F₂ molecules.", "Another structure of this formula, one built by analogy with a form of NdF₃, in space group P6_3cm, lies 2 meV per atom below the crystal, which counts as a tie, and its volume is about 4% smaller.", "The relaxed crystal is itself among the listed phases, one from the Materials Project, and the Materials Project or the COD lists a sample in its space group.", "Its Eu has a moment of about 6 μB, which marks it as trivalent, or nearly so. The real trivalent ion has no moment in its ground state, since its orbital moment, which is left out here, cancels its spin. r²SCAN also puts its one empty majority-spin 4f level at or just above the Fermi level, which closes any real gap or makes it far too narrow.", "The magnetic order is undecided, since the lowest states are too close to rank with confidence.", "The gap depends on the order: in r²SCAN and on the same k-points, another state, with opposed spins and no net moment, has a gap that is 0.08 eV wider.", "A distortion to a lower symmetry strains the crystal by up to 0.4% and shifts atoms by up to 0.03 Å, which is averaged out in the structure that is given. Before that averaging, Eu has 9 F at 2.32 to 2.44 Å.", "The band gap is indirect, from the zone-boundary point k = (0, 0.5, 0.5) to Γ. Both edges of the gap belong to the majority spin. The least direct gap within one spin lies at the zone-boundary point k = (0, 0.5, 0.5). Here k is in the reciprocal axes of the conventional cell."]}, "run_times": {"relaxation_and_ground_state": ["r²SCAN single point (16 atoms, 48 k-points, spin-polarised): 48 s on 4 vCPUs (AMD EPYC).", "r²SCAN relaxation, 2 runs (16 atoms, 90 k-points, spin-polarised, 7 steps): 45 to 88 s each on 16 vCPUs (AMD EPYC).", "r²SCAN single point, 18 runs (spin-polarised): from 8 s to 30 s (both of those: 32 atoms, 48 k-points, light settings) on 16 vCPUs (AMD EPYC), summing to 4.3 min.", "r²SCAN single point, 5 runs (16 atoms, spin-polarised, light settings): from 10 s to 28 s (both of those: 90 k-points) on 4 vCPUs (AMD EPYC), summing to 98 s.", "r²SCAN relaxation, 4 runs (32 atoms, spin-polarised): from 30 s (48 k-points, 6 steps) to 78 s (90 k-points, 2 steps) on 16 vCPUs (AMD EPYC), summing to 3.1 min.", "r²SCAN single point with band energies, 2 runs (16 atoms, 180 k-points, spin-polarised): 21 s (bands at 20 k-points) and 27 s (bands at 198 k-points) on 16 vCPUs (AMD EPYC).", "Together these used 2.9 vCPU-hours."]}}